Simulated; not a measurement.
{"formula": "K5Hf2F13", "space_group": "C2/m", "property": "electric field gradients and quadrupole couplings", "method": {"name": "r²SCAN", "program": "dft", "known_error": "In our tests on 74 crystals, 83 quadrupole couplings of various elements lay typically 10% from the measured ones, and within 25% four times in five, though small ones can be far off."}, "notes": ["The gradients are for atoms at rest. Vzz is the tensor's principal value of largest size. A coupling is the size of eQVzz/h, for the isotope's tabulated quadrupole moment Q (Stone, IAEA, INDC(NDS)-0833, 2021). A site's number counts its element's sites in the structure's order.", "Spin–orbit coupling is left out, which can move the gradients at and beside Hf. In our tests it moved some heavy elements' by next to nothing, and Bi's in Bi₂Se₃ by over half.", "The remaining notes are on the crystal's structure and ground state.", "The gap of a halide in r²SCAN is typically 25 to 35% too narrow, by our tests."], "caution": "Some of these results are doubtful; see the notes after them.", "values": {"sites": {"K1": {"Vzz_1e21_V_per_m2": 2.82, "asymmetry": 0.34, "Vzz_axis": "at 75° to its shortest bond (to F)", "isotope": "39K", "quadrupole_coupling_size_MHz": 4.12, "highest_NQR_line_MHz": 2.1}, "K2": {"Vzz_1e21_V_per_m2": 2.05, "asymmetry": 0.75, "Vzz_axis": "at 72° to its shortest bond (to F)", "isotope": "39K", "quadrupole_coupling_size_MHz": 2.99, "highest_NQR_line_MHz": 1.63}, "K3": {"Vzz_1e21_V_per_m2": -0.84, "asymmetry": 0.63, "Vzz_axis": "at 41° to its shortest bond (to F)", "isotope": "39K", "quadrupole_coupling_size_MHz": 1.23, "highest_NQR_line_MHz": 0.654}, "Hf": {"Vzz_1e21_V_per_m2": -11.5, "asymmetry": 1.0, "isotope": "177Hf", "quadrupole_coupling_size_MHz": 940, "highest_NQR_line_MHz": 180}, "F1": {"Vzz_1e21_V_per_m2": 9.94, "asymmetry": 0.19}, "F2": {"Vzz_1e21_V_per_m2": 4.63, "asymmetry": 0.59}, "F3": {"Vzz_1e21_V_per_m2": 5.74, "asymmetry": 0.41}, "F4": {"Vzz_1e21_V_per_m2": 4.64, "asymmetry": 0.72}}}, "structure": {"cell": {"a": 12.491, "b": 6.077, "c": 8.946, "beta": 97.6}, "sites": [["K", "2a", 0, 0, 0], ["K", "4i", 0.1553, 0, 0.4281], ["K", "4i", 0.2786, 0, 0.8421], ["Hf", "4i", 0.4268, 0, 0.2644], ["F", "2d", 0, 0.5, 0.5], ["F", "8j", 0.0505, 0.2834, 0.2532], ["F", "8j", 0.1322, 0.2968, 0.9106], ["F", "8j", 0.1713, 0.285, 0.6409]], "relaxed_in": "r²SCAN", "starting_structure": "a guess, made by putting other elements into another crystal's structure, and relaxing or resizing it with learned potentials"}, "ground_state": {"method": "r²SCAN", "program": "dft", "energy_above_hull_meV_per_atom": 1, "magnetic_order": "none"}, "notes_on_the_results": {"notes": ["Where the asymmetry is near 1, Vzz's sign and axis say little."]}, "run_times": {"this_property": ["r²SCAN single point with electric field gradients (20 atoms, 120 k-points): 6 s on 16 vCPUs (AMD EPYC)."]}}